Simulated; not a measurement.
{"formula": "Pd3PtZn6", "space_group": "P2_1/m", "property": "electric field gradients and quadrupole couplings", "method": {"name": "r²SCAN", "program": "our DFT code", "known_error": "These runs use's own PAW data, which differ from the ground state's."}, "notes": ["The gradients are for atoms at rest. Vzz is the tensor's principal value of largest size. A coupling is the size of eQVzz/h, for the isotope's tabulated quadrupole moment Q (Stone, IAEA, INDC(NDS)-0833, 2021). A site's number counts its element's sites in the structure's order.", "Spin–orbit coupling is left out, which can move the gradients at and beside Pt. In our tests it moved some heavy elements' by next to nothing, and Bi's in Bi₂Se₃ by over half.", "We haven't compared a gradient at Pt with measurement, so the known error doesn't cover it."], "caution": "Some of these results are doubtful; see the notes after them.", "structure": {"cell": {"a": 7.183, "b": 4.426, "c": 9.506, "beta": 111.41}, "sites": [["Pd", "2e", 0.0828, 0.25, 0.2149], ["Pd", "2e", 0.296, 0.25, 0.0152], ["Pd", "2e", 0.6646, 0.25, 0.6246], ["Pt", "2e", 0.875, 0.25, 0.4199], ["Zn", "2e", 0.0708, 0.25, 0.7157], ["Zn", "2e", 0.2726, 0.25, 0.5136], ["Zn", "2e", 0.4842, 0.25, 0.322], ["Zn", "2e", 0.4996, 0.25, 0.8315], ["Zn", "2e", 0.6943, 0.25, 0.1313], ["Zn", "2e", 0.8917, 0.25, 0.9233]], "relaxed_in": "r²SCAN", "starting_structure": "a calculated one from the Alexandria database"}, "values": {"sites": {"Pd1": {"Vzz_1e21_V_per_m2": -2.3, "asymmetry": 0.27, "isotope": "105Pd", "quadrupole_coupling_size_MHz": 36.7, "highest_NQR_line_MHz": 10.9}, "Pd2": {"Vzz_1e21_V_per_m2": -1.95, "asymmetry": 0.49, "isotope": "105Pd", "quadrupole_coupling_size_MHz": 31.1, "highest_NQR_line_MHz": 8.95}, "Pd3": {"Vzz_1e21_V_per_m2": 1.36, "asymmetry": 0.66, "isotope": "105Pd", "quadrupole_coupling_size_MHz": 21.7, "highest_NQR_line_MHz": 6.07}, "Pt": {"Vzz_1e21_V_per_m2": 1.18, "asymmetry": 0.03, "Vzz_axis": "at 30° to its shortest bond (to Zn)"}, "Zn1": {"Vzz_1e21_V_per_m2": 3.28, "asymmetry": 0.3, "isotope": "67Zn", "quadrupole_coupling_size_MHz": 9.67, "highest_NQR_line_MHz": 2.85}, "Zn2": {"Vzz_1e21_V_per_m2": 3.24, "asymmetry": 0.07, "isotope": "67Zn", "quadrupole_coupling_size_MHz": 9.56, "highest_NQR_line_MHz": 2.87}, "Zn3": {"Vzz_1e21_V_per_m2": -2.69, "asymmetry": 0.65, "isotope": "67Zn", "quadrupole_coupling_size_MHz": 7.94, "highest_NQR_line_MHz": 2.23}, "Zn4": {"Vzz_1e21_V_per_m2": -4.77, "asymmetry": 0.78, "isotope": "67Zn", "quadrupole_coupling_size_MHz": 14.1, "highest_NQR_line_MHz": 3.86}, "Zn5": {"Vzz_1e21_V_per_m2": -2.37, "asymmetry": 0.08, "isotope": "67Zn", "quadrupole_coupling_size_MHz": 6.99, "highest_NQR_line_MHz": 2.1}, "Zn6": {"Vzz_1e21_V_per_m2": 2.35, "asymmetry": 0.05, "isotope": "67Zn", "quadrupole_coupling_size_MHz": 6.95, "highest_NQR_line_MHz": 2.08}}}, "ground_state": {"method": "r²SCAN", "program": "our DFT code", "energy_above_hull_meV_per_atom": 48, "magnetic_order": "none"}, "notes_on_the_results": {"notes": ["At Pt, a coarser mesh of k-points changes the gradient by 12%.", "By Löwdin's projections in our DFT code, Pt's d orbitals hold 9.35 electrons, and dxy + dx²−y² − (dxz + dyz)/2 − dz² is 0.00, with z along the axis of Vzz. These counts move charge from anions to cations, so they compare only between sites with like neighbours, and to about 0.03 electron. A positive imbalance makes Vzz more positive, but uneven p orbitals, which aren't counted, often outweigh it.", "The gradient at Pd1, Pd2, Pd3 and Pt is what is left of large parts that cancel. In our repeats of gradients over 0.3 × 10²¹ V/m² that passed our other checks, our DFT code's and VASP's sizes differed by over a quarter at 3 of 36 sites of Pd.", "At Pd1, Pd2, Pd3, Zn1, Zn2, Zn3, Zn4, Zn5 and Zn6, a coarser mesh of k-points may change the gradient by up to a quarter, or by 0.04 × 10²¹ V/m² where it is small."]}, "run_times": {"this_property": ["Our DFT code, r²SCAN single point with electric field gradients (20 atoms, 700 k-points): 45 s on 16 vCPUs (Intel Xeon).", "Our DFT code, r²SCAN single point with electric field gradients on a coarser k-mesh as a check (20 atoms, 324 k-points): 1.9 min on 4 vCPUs (Intel Xeon).", "Our DFT code, r²SCAN single point (20 atoms, 320 k-points): 36 s on 16 vCPUs (Intel Xeon).", "Together these used 29 vCPU-minutes."]}}